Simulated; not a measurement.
{"formula": "C10H10F6N2O4", "space_group": "P2_1/c", "property": "spin–orbit splittings at the band edges", "method": {"name": "r²SCAN with spin–orbit coupling", "program": "dft", "known_error": "In our tests on 11 semiconductors with no atom heavier than tellurium, r²SCAN's split-off energies were typically 5% under the measured ones (in Carrier and Wei, arXiv:cond-mat/0403409), while its gaps are usually too narrow, and its spin splittings have had only one test against measurement (Sakano et al., arXiv:1205.3005)."}, "notes": ["The bands, and so the gap, were made self-consistent with spin–orbit coupling, with no atom moved.", "The crystal has an inversion, which with time reversal keeps every level twofold, so no band's spins are split.", "Coordinates of k are in the reciprocal axes of the conventional cell.", "The remaining notes are on the crystal's structure and ground state.", "In a crystal of molecules, the gap in r²SCAN+rVV10 was typically 35 to 45% narrower than by G₀W₀ in our tests."], "values": {"r²SCAN_gap_without_the_coupling_eV": 4.8, "r²SCAN_gap_with_the_coupling_eV": 4.8, "valence_top_at": "Γ", "conduction_bottom_at": "zone-boundary point k = (0.5, 0, 0)", "valence_spin_splitting_meV": 0, "valence_spin_splitting_coefficient_α_eV_Å": 0, "conduction_spin_splitting_meV": 0, "conduction_spin_splitting_coefficient_α_eV_Å": 0}, "structure": {"cell": {"a": 5.934, "b": 15.772, "c": 6.997, "beta": 101.01}, "sites": [["C", "4e", 0.0025, 0.0784, 0.4161], ["C", "4e", 0.1553, 0.5619, 0.9658], ["C", "4e", 0.1578, 0.0175, 0.3805], ["C", "4e", 0.429, 0.134, 0.9342], ["C", "4e", 0.4414, 0.7184, 0.5807], ["H", "4e", 0.0827, 0.7064, 0.101], ["H", "4e", 0.0814, 0.6636, 0.3156], ["H", "4e", 0.1708, 0.1845, 0.3329], ["H", "4e", 0.2767, 0.6103, 0.9426], ["H", "4e", 0.2816, 0.0319, 0.2896], ["O", "4e", 0.2283, 0.7142, 0.5215], ["O", "4e", 0.4453, 0.2207, 0.341], ["N", "4e", 0.0048, 0.1618, 0.3288], ["F", "4e", 0.2127, 0.146, 0.9593], ["F", "4e", 0.4171, 0.0907, 0.7659], ["F", "4e", 0.4644, 0.584, 0.4219]], "relaxed_in": "r²SCAN+rVV10", "starting_structure": "a measured one from the Crystallography Open Database"}, "ground_state": {"method": "r²SCAN+rVV10", "program": "dft", "energy_above_hull_meV_per_atom": 212, "magnetic_order": "none"}, "notes_on_the_results": {"notes": ["Without the coupling, neither edge is a threefold level that lies clear of the other bands, so no split-off energy is given.", "The remaining notes are on the crystal's structure and ground state.", "Its volume ends 5% smaller than in the measured structure from which it began. The calculation leaves out thermal and zero-point expansion."]}, "run_times": {"this_property": ["r²SCAN single point, 2 runs (64 atoms): 9 s (16 k-points) and 16 s (72 k-points) on 16 vCPUs.", "r²SCAN single point with band energies, 2 runs (64 atoms, 16 k-points): 28 s (bands at 54 k-points) and 38 s (bands at 47 k-points) on 16 vCPUs (Intel Xeon).", "r²SCAN+SOC single point with band energies (64 atoms, 16 k-points, with a search for the band edges over many further k-points): 74 s on 16 vCPUs (Intel Xeon).", "Together these used 44 vCPU-minutes."]}}